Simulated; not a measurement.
{"formula": "Y2Pd2Ge", "space_group": "C2/c", "property": "plasma frequency and Fermi velocity", "method": {"name": "r²SCAN", "program": "The DFT code and BoltzTraP2 26.3.1", "known_error": "In our tests on 28 metals, its plasma frequencies missed the measured ones by 13% in the median and were mostly too high, most of all in the magnets Fe and FeSn, at 1.7 and 2.6 times the measured."}, "notes": ["BoltzTraP2 interpolated the bands from 2220 irreducible k-points. The sums over the Fermi surface are at 300 K, without spin–orbit coupling. The plasma frequency is Drude's, unscreened. All electrons are taken to have one mean free path λ, which isn't calculated. Correlations that make electrons heavier are left out."], "values": {"plasma_frequency_eV": 1.84, "rms_fermi_velocity_1e5_m_per_s": 2.91, "resistivity_times_mean_free_path_1e-16_ohm_m2": 44.9, "lowest_plasma_frequency_eV": 1.62, "highest_plasma_frequency_eV": 2.01, "resistivity_times_mean_free_path_along_best_axis_1e-16_ohm_m2": 39.4, "resistivity_times_mean_free_path_along_worst_axis_1e-16_ohm_m2": 55.4}, "structure": {"cell": {"a": 9.511, "b": 6.022, "c": 7.522, "beta": 109.77}, "sites": [["Y", "8f", 0.1619, 0.1159, 0.1572], ["Pd", "8f", 0.1159, 0.3756, 0.4703], ["Ge", "4e", 0, 0.7158, 0.25]], "relaxed_in": "r²SCAN", "starting_structure": "a calculated one from the Alexandria database"}, "ground_state": {"method": "r²SCAN", "program": "dft", "energy_above_hull_meV_per_atom": 64, "magnetic_order": "none"}, "notes_on_the_results": {"notes": ["The plasma frequency is 2.01 eV at 6° from [10−1], 1.88 along b and 1.62 at 20° from [101], with a root mean square of 1.84. On their own k-mesh, these sums have 0.31 states per eV and atom at the Fermi level.", "The resistivity times λ is 39.4 × 10⁻¹⁶ Ω m² at 18° from a, 42.8 along b and 55.4 at 18° from the normal to the ab plane, with a harmonic mean of 44.9."]}, "run_times": {"this_property": ["r²SCAN single point with band energies, 8 runs (10 atoms, 240 k-points): from 12 s (bands at 114 k-points) to 29 s (bands at 1,110 k-points) on 16 vCPUs (AMD EPYC), summing to 2.8 min.", "BoltzTraP2, band interpolation and Boltzmann transport, 4 runs (10 atoms, 5 bands): from 2 s (114 irreducible k-points) to 21 s (2,220 irreducible k-points) on 4 vCPUs (AMD EPYC), summing to 28 s.", "Together these used 47 vCPU-minutes."]}}